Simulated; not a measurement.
{"formula": "TiW", "space_group": "P2_1/m", "property": "electric field gradients and quadrupole couplings", "method": {"name": "r²SCAN", "program": "dft", "known_error": "In our tests on 74 crystals, 83 quadrupole couplings of various elements lay typically 10% from the measured ones, and within 25% four times in five, though small ones can be far off."}, "notes": ["The gradients are for atoms at rest. Vzz is the tensor's principal value of largest size. A coupling is the size of eQVzz/h, for the isotope's tabulated quadrupole moment Q (Stone, IAEA, INDC(NDS)-0833, 2021). A site's number counts its element's sites in the structure's order.", "Spin–orbit coupling is left out, which can move the gradients at and beside W. In our tests it moved some heavy elements' by next to nothing, and Bi's in Bi₂Se₃ by over half.", "We haven't compared a gradient at W1, W2 and W3 with measurement, so the known error doesn't cover it."], "caution": "Some of these results are doubtful; see the notes after them.", "structure": {"cell": {"a": 6.361, "b": 4.499, "c": 6.935, "beta": 102.81}, "sites": [["Ti", "2e", 0.1194, 0.25, 0.0136], ["Ti", "2e", 0.2931, 0.25, 0.6654], ["Ti", "2e", 0.6348, 0.25, 0.0147], ["W", "2e", 0.4566, 0.25, 0.3341], ["W", "2e", 0.7888, 0.25, 0.6588], ["W", "2e", 0.9601, 0.25, 0.3371]], "relaxed_in": "r²SCAN", "starting_structure": "a calculated one from the Open Quantum Materials Database"}, "values": {"sites": {"Ti1": {"Vzz_1e21_V_per_m2": -2.76, "asymmetry": 0.92, "Vzz_axis": "at 46° to its shortest bond (to W)", "isotope": "49Ti", "quadrupole_coupling_size_MHz": 16.5, "highest_NQR_line_MHz": 3.2}, "Ti2": {"Vzz_1e21_V_per_m2": -1.96, "asymmetry": 0.22, "Vzz_axis": "along b", "isotope": "49Ti", "quadrupole_coupling_size_MHz": 11.7, "highest_NQR_line_MHz": 2.49}, "Ti3": {"Vzz_1e21_V_per_m2": 3.13, "asymmetry": 0.68, "Vzz_axis": "along b", "isotope": "49Ti", "quadrupole_coupling_size_MHz": 18.7, "highest_NQR_line_MHz": 3.82}, "W1": {"Vzz_1e21_V_per_m2": 9.5, "asymmetry": 0.16}, "W2": {"Vzz_1e21_V_per_m2": -9.07, "asymmetry": 0.28}, "W3": {"Vzz_1e21_V_per_m2": 6.37, "asymmetry": 0.3}}}, "ground_state": {"method": "r²SCAN", "program": "dft", "energy_above_hull_meV_per_atom": 79, "magnetic_order": "none"}, "notes_on_the_results": {"notes": ["At W1, W2 and W3, a coarser mesh of k-points may change the gradient by up to a quarter, or by 0.04 × 10²¹ V/m² where it is small.", "Where the asymmetry is near 1, Vzz's sign and axis say little.", "The remaining notes are on the crystal's structure and ground state.", "Another structure of this formula, one from OQMD in space group Cmmm, lies 33 meV per atom below the crystal."]}, "run_times": {"this_property": ["r²SCAN single point with electric field gradients, 2 runs (12 atoms): 14 s (448 k-points) and 28 s (972 k-points) on 16 vCPUs (AMD EPYC)."]}}